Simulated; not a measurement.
{"formula": "BaZn11", "space_group": "I4_1/amd", "property": "relaxed structure and formation energy", "method": {"name": "r²SCAN", "program": "dft", "known_error": "On alloys and other crystals with few anions or none in our tests, it missed measured formation enthalpies by 0.05 eV per atom and volumes by 1.5% on average. Its competing phases and elements may have used any of our builds. Put on one zero, their energies agreed within 0.13 meV per atom in nine of ten, but about one magnetic run in fifty ended in another state."}, "notes": ["A learned potential took the relaxation's first steps, and DFT finished it. No distortion of lower symmetry was looked for, except any that an order of spins or orbitals brings, so the crystal may be unstable against one.", "The hull is built from a list of measured and predicted phases of these elements, in the same method. Most of those were relaxed by a learned potential and then loosely by DFT, which in a few left the potential's cell as it was.", "The states at the Fermi level are averaged over about 0.1 eV.", "A label such as Zn1 counts that element's sites, in the structure's order.", "The formation energy is relative to bcc Ba and hcp Zn."], "values": {"formation_energy_eV_per_atom": -0.193, "energy_above_hull_meV_per_atom": 29, "cohesive_energy_eV_per_atom": 1.71, "band_gap_eV": 0.0, "states_at_fermi_level_per_eV_per_atom": 0.18, "unenhanced_sommerfeld_coefficient_mJ_per_K2_per_mol_of_atoms": 0.42, "density_g_per_cm3": 7.19, "volume_Å3_per_atom": 16.48, "magnetic_order": "none", "dimensions_of_bonding": 3, "is_polar": false, "nearest_neighbours_Å": {"Zn–Zn": 2.59, "Ba–Zn": 3.36}, "neighbours": {"Ba": "22 Zn at 3.36 to 3.72 Å", "Zn1": "12 Zn (4 at 2.81 and 8 at 2.90 Å) and 2 Ba at 3.45 Å", "Zn2": "10 Zn (4 at 2.59, 4 at 2.63 and 2 at 2.81 Å) and 2 Ba at 3.72 Å", "Zn3": "10 Zn at 2.59 to 2.90 Å and 2 Ba at 3.36 and 3.43 Å"}, "lowest_mixture_of_other_formulas": [{"formula": "BaZn13", "space_group": "Fm-3c", "share_of_atoms": 0.875, "formation_energy_eV_per_atom": -0.216, "structure_is_from": "the Materials Project"}, {"formula": "BaZn5", "space_group": "Cmcm", "share_of_atoms": 0.125, "formation_energy_eV_per_atom": -0.26, "structure_is_from": "the Materials Project"}], "energy_above_that_mixture_meV_per_atom": 29}, "structure": {"origin_choice": 2, "cell": {"a": 10.703, "c": 6.905}, "sites": [["Ba", "4a", 0, 0.75, 0.125], ["Zn", "4b", 0, 0.25, 0.375], ["Zn", "8d", 0, 0, 0.5], ["Zn", "32i", 0.1243, 0.0427, 0.1854]], "relaxed_in": "r²SCAN", "before_relaxation": {"source": "a calculated one from the Alexandria database", "space_group": "I4_1/amd", "origin_choice": 2, "cell": {"a": 10.844, "c": 7.038}, "sites": [["Ba", "4a", 0, 0.75, 0.125], ["Zn", "4b", 0, 0.25, 0.375], ["Zn", "8d", 0, 0, 0.5], ["Zn", "32i", 0.1238, 0.043, 0.1834]]}}, "notes_on_the_results": {"notes": ["Learned potentials relaxed some other structures of this formula and put them higher, and DFT didn't calculate them. The nearest is in space group Pm-3m, and is estimated to lie about 90 meV per atom higher.", "The relaxed crystal is itself among the listed phases, one built by analogy.", "No lower state came from starting with parallel spins."]}, "run_times": {"relaxation_and_ground_state": ["The learned potential PET-MAD, first guess at the structure, which DFT may not use (24 atoms): 11 s on 4 vCPUs (Intel Xeon).", "r²SCAN single point, 2 runs (24 atoms): 18 s (96 k-points, light settings) and 36 s (32 k-points, spin-polarised) on 4 vCPUs (Intel Xeon).", "r²SCAN single point, 3 runs (24 atoms): from 8 s to 14 s (both of those: 96 k-points, spin-polarised, light settings) on 16 vCPUs, summing to 36 s.", "r²SCAN relaxation (24 atoms, 96 k-points, 5 steps): 15 s on 16 vCPUs (Intel Xeon).", "r²SCAN single point with band energies (24 atoms, 108 k-points, bands at 81 k-points): 22 s on 16 vCPUs (AMD EPYC).", "Together these used 24 vCPU-minutes."]}}